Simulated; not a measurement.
{"formula": "LaY2In3Te6", "space_group": "C2/m", "property": "Seebeck coefficient against doping and temperature", "of": {"carriers": "holes"}, "method": {"name": "Boltzmann equation at a constant relaxation time, on r²SCAN's bands with spin–orbit coupling and without rVV10", "program": "The DFT code and BoltzTraP2 26.3.1", "known_error": "In our tests on 18 doped crystals with gaps under 1 eV in r²SCAN, it missed 76 measured coefficients by 24 μV/K in the median, and nine in ten by under 100. Our checks add no k-points between the lines that a note describes, so a value can occasionally be off by several times what they show, above all where many bands cross near an edge, as in a supercell."}, "notes": ["The undoped values hang on the gap, and the coefficient above all on the assumption that electrons and holes have the same relaxation time.", "Each mass is that of one parabolic band with as many holes and the same conductivity or Seebeck coefficient. Those are of the holes alone, and count the undoped crystal's own among them.", "The values without an axis are for grains of all orientations side by side. In so low a symmetry the axes are the conductivity's principal ones, which are found anew at each doping and temperature.", "While one sign of carrier conducts, the coefficient depends on how the relaxation time changes with energy, and not on its length. The second set of values has scattering in proportion to the density of states, which in doped crystals missed measurements by more, nearly always falling short, and sometimes had the wrong sign.", "Doping only moves the Fermi level in the static crystal's bands, which is crude at 10²¹ per cm³. Phonon drag and polarons are left out, and whether the crystal can be so doped or so heated isn't calculated."], "caution": "Some of these results are doubtful; see the notes after them.", "values": {"net_doping_per_cm3": [1e+18, 1e+19, 1e+20, 1e+21], "seebeck_coefficient_microvolt_per_K": {"300 K": [231, 107, 30, null], "600 K": [75, 132, 60, null], "900 K": [53, 82, 87, null]}, "seebeck_coefficient_with_scattering_by_density_of_states_microvolt_per_K": {"300 K": [215, 69, 9, null], "600 K": [158, 115, 20, null], "900 K": [122, 109, 35, null]}, "seebeck_coefficient_by_axis_microvolt_per_K": {"best conducting": {"300 K": [257, 107, 30, null], "600 K": [97, 162, 59, null], "900 K": [5, 157, 87, null]}, "second": {"300 K": [207, 107, 30, null], "600 K": [98, 109, 60, null], "900 K": [153, 37, 87, null]}, "third": {"300 K": [222, 107, 30, null], "600 K": [28, 117, 60, null], "900 K": [3, 45, 86, null]}}, "conductivity_over_relaxation_time_1e18_per_ohm_m_s": {"300 K": [0.18, 1.4, 11, null], "600 K": [1.1, 1.7, 11, null], "900 K": [2.9, 3.2, 10, null]}, "conductivity_over_relaxation_time_by_axis_1e18_per_ohm_m_s": {"best conducting": {"300 K": [0.21, 1.7, 13, null], "600 K": [1.1, 2.0, 13, null], "900 K": [3.0, 3.4, 12, null]}, "second": {"300 K": [0.16, 1.3, 9.8, null], "600 K": [1.1, 1.6, 9.6, null], "900 K": [2.9, 3.2, 9.4, null]}, "third": {"300 K": [0.16, 1.3, 9.7, null], "600 K": [1.0, 1.5, 9.5, null], "900 K": [2.9, 3.1, 9.3, null]}}, "undoped_seebeck_coefficient_microvolt_per_K": {"300 K": 123, "600 K": 61, "900 K": 49}, "undoped_seebeck_coefficient_with_scattering_by_density_of_states_microvolt_per_K": {"300 K": 293, "600 K": 162, "900 K": 123}, "undoped_seebeck_coefficient_by_axis_microvolt_per_K": {"best conducting": {"300 K": 6, "600 K": -10, "900 K": -7}, "second": {"300 K": 294, "600 K": 187, "900 K": -2}, "third": {"300 K": 75, "600 K": 9, "900 K": 160}}, "undoped_conductivity_over_relaxation_time_1e18_per_ohm_m_s": {"300 K": 0.079, "600 K": 1.0, "900 K": 2.9}, "undoped_conductivity_over_relaxation_time_by_axis_1e18_per_ohm_m_s": {"best conducting": {"300 K": 0.084, "600 K": 1.1, "900 K": 2.9}, "second": {"300 K": 0.078, "600 K": 1.0, "900 K": 2.8}, "third": {"300 K": 0.075, "600 K": 1.0, "900 K": 2.8}}, "undoped_carriers_of_each_sign_per_cm3": {"300 K": 4e+17, "600 K": 5.8e+18, "900 K": 1.8e+19}, "fermi_level_below_the_valence_band_top_eV": {"300 K": [-0.01, 0.09, 0.36, null], "600 K": [0.02, 0.07, 0.35, null], "900 K": [0.08, 0.1, 0.33, null]}, "conductivity_mass_in_electron_masses": {"300 K": [0.19, 0.2, 0.26, null], "600 K": [0.21, 0.21, 0.27, null], "900 K": [0.23, 0.23, 0.27, null]}, "seebeck_mass_in_electron_masses": {"300 K": [0.18, 0.18, 0.22, null], "600 K": [0.19, 0.19, 0.22, null], "900 K": [0.2, 0.2, 0.23, null]}, "highest_power_factor_over_relaxation_time_1e10_W_per_m_K2_s": {"300 K": 1.7, "600 K": 4.4, "900 K": 7.8}, "doping_at_that_power_factor_per_cm3": {"300 K": 7e+18, "600 K": 3e+19, "900 K": 1e+20}, "seebeck_coefficient_at_that_power_factor_microvolt_per_K": {"300 K": 127, "600 K": 101, "900 K": 88}, "with_a_coefficient_of_at_least_100_microvolt_per_K": {"highest_power_factor_over_relaxation_time_1e10_W_per_m_K2_s": {"900 K": 7.5}, "doping_at_that_power_factor_per_cm3": {"900 K": 7e+19}, "seebeck_coefficient_at_that_power_factor_microvolt_per_K": {"900 K": 101}}, "gap_of_these_bands_eV": 0.17}, "structure": {"cell": {"a": 7.71, "b": 13.337, "c": 8.412, "beta": 107.75}, "sites": [["La", "2a", 0, 0, 0], ["Y", "4g", 0, 0.333, 0], ["In", "2d", 0, 0.5, 0.5], ["In", "4h", 0, 0.1638, 0.5], ["Te", "4i", 0.2712, 0, 0.7781], ["Te", "8j", 0.2479, 0.1725, 0.226]], "relaxed_in": "r²SCAN+rVV10", "starting_structure": "a calculated one from the Alexandria database"}, "ground_state": {"method": "r²SCAN+rVV10", "program": "dft", "energy_above_hull_meV_per_atom": 53, "magnetic_order": "none"}, "notes_on_the_results": {"notes": ["The undoped crystal's own electrons and holes change the coefficient by 10 μV/K or more up to 10¹⁸ per cm³ at 300 K, up to 10¹⁹ at 600 K and up to 10¹⁹ at 900 K, and the second set's often at heavier doping and lower temperature too. Those values hang on the gap, and on giving electrons and holes the same relaxation time. r²SCAN usually makes a gap too narrow. HSE06 gives these bands a gap of 0.28 eV.", "The bands have a gap of 0.17 eV, against a gap of 0.22 eV without spin–orbit coupling. r²SCAN puts empty f bands too low and filled ones too high, so these results would be unreliable if the narrow f bands of La lay near a band edge, which this calculation doesn't tell.", "Within 0.3 eV of their top, the valence bands have maxima at the zone-boundary point k = (0, 0, 0.5) (one valley). Here k is in the reciprocal axes of the conventional cell. Valleys with a barrier of under 15 meV between them count as one. Where two bands cross, the interpolation can make the crossing look like a valley.", "The sums count the calculated bands' states within 1.2 eV of the band edges, with BoltzTraP2's limit on the Fermi function's argument (fd._FD_XMAX) set to 60. For the second set, our script finds the mean squared velocity at each energy in bins of 0.005 meV, on up to eight randomly shifted k-meshes.", "BoltzTraP2 interpolated the bands from 1,043 k-points that symmetry leaves distinct, and misses further points near the edges by about 1 meV. The crystal's lattice planes lie up to 8.0 Å apart, so each k-point near a band edge was put on a line of 16 across the zone, at right angles to those planes. As a check, the sums were repeated with lines of half as many, and with a Fourier series that is smoother from one line to the next, and on a coarser mesh of the interpolated bands, each time with other random shifts. That changes the given tables of Seebeck coefficients and conductivities by 4% or less, with a coefficient's size taken as at least 86 μV/K and at most 500.", "A null Seebeck coefficient at one doping is where the Fermi level would lie over 0.5 eV beyond the gap, which wasn't calculated.", "The highest power factor is sought among the dopings of 10¹⁷ to 10²¹ per cm³ that give the coefficient the carriers' own sign, and leave the Fermi level within 0.5 eV of the gap. At 900 K its coefficient is under 100 μV/K in size, so the carriers' own conduction of heat would leave a poor thermoelectric.", "The remaining notes are on the crystal's structure and ground state.", "In r²SCAN+rVV10, a gap as narrow as this crystal's is often half the real one, or less."]}, "run_times": {"this_property": ["r²SCAN single point, 2 runs (12 atoms): 11 s (3×3×3 k-mesh) and 18 s (100 k-points) on 4 vCPUs (AMD EPYC).", "r²SCAN single point with band energies, 2 runs (12 atoms, 63 k-points): 11 s (bands at 30 k-points) and 21 s (bands at 119 k-points) on 16 vCPUs (AMD EPYC).", "r²SCAN+SOC single point with band energies, 5 runs (12 atoms, 48 k-points): from 31 s (bands at 5 k-points) to 3.7 min (bands at 205 k-points) on 16 vCPUs (Intel Xeon), summing to 11 min.", "r²SCAN+SOC single point with band energies, 3 runs (12 atoms, 48 k-points): from 1.7 min (bands at 194 k-points) to 3.8 min (bands at 195 k-points) on 16 vCPUs (Intel Xeon), summing to 9.3 min.", "BoltzTraP2, band interpolation and Boltzmann transport, 4 runs (12 atoms, 10 bands): from 27 s to 49 s (both of those: 1,043 irreducible k-points) on 4 vCPUs (AMD EPYC), summing to 2.7 min.", "BoltzTraP2, band interpolation and search for valleys (12 atoms, 10 bands, 466 irreducible k-points): 11 s on 4 vCPUs (Intel Xeon).", "Together these used 5.7 vCPU-hours."]}}